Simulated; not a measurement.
{"material": "Al0.75Sc0.25N with Be on 12.5% of the cation sites and compensating vacancies on 4.17% of the N sites, stress-free", "series": ["Wurtzites with 6 Be on cation sites and 2 anion vacancies, in a cell of 48 formula units, stress-free: the host changes", "Al0.75Sc0.25N with 6 X on cation sites and 2 anion vacancies, in a cell of 48 formula units, stress-free: the element X changes", "Al0.75Sc0.25N with 3n Be on cation sites and n anion vacancies, in a cell of 48 formula units, stress-free: the number n changes"], "method": "Plane-wave PAW DFT in our DFT code, with static nuclei, in a neutral periodic cell of 48 formula units, Al30Sc12Be6N46. Structures were searched with the learned potential PET-MAD, which also proposed the steps, and relaxed on r²SCAN+rVV10's forces at the k-point (¼, ¼, ¼). Values in r²SCAN, PBEsol and LDA are each relaxed again in that functional, on its own lattice, and HSE06's are single points on the r²SCAN+rVV10 structures. Energies, gaps and charges are taken on four k-points that include Γ, after a search for lower electronic states, which also tries spin in the main method, and in the others if the gap is narrow. A gap is between the last filled and the first empty level there, a defect's included. The smooth cutoff is centred at 570 eV, or 510 eV in HSE06. The cell's size and c/a are free, and it keeps its hexagonal or cubic shape. The cations are in one fixed quasi-random arrangement. Coordinations are Hoppe's effective ones, with their weighted bond lengths. PET-MAD tried each compensating vacancy or guest anion on each site in turn, separately in each stress-free phase. The layered structure is the wurtzite's own cell, relaxed with each column's mean buckling held at zero, so it needn't be a minimum. Rock salt and zinc blende have a quasi-random arrangement of their own. Two cells' levels are lined up by the mean electrostatic potential at their N atoms. There is no vibrational, surface or interface energy.", "known_errors": ["The checks against measurements give mean differences, for r²SCAN+rVV10 unless another method is named. Our marks were set beforehand. A value's is in brackets, and changes between compositions or stresses have to be within 50% of their size, with 80% going the right way.", "The lattice constant a, against AlScN and GaScN films: 0.8% off on 13 values (mark 1%); the changes are 31% off; 9 of 9 go the right way. This met our marks.", "The ratio c/a, against AlScN, AlBN, GaScN and ZnMgO films: 0.9% off on 20 values (mark 1.5%); the changes are 33% off; 12 of 12 go the right way. This met our marks.", "The HSE06 gap, against AlScN, AlBN, AlYN and ZnMgO films: 12% off on 13 values (mark 10%); the changes are 39% off; 7 of 8 go the right way. This missed our marks.", "The dopant's share past which rock salt is lower than wurtzite, against where it first appears in films: 33% off on 4 values (mark 25%). This missed our marks. It's 49% against 35 to 40% in AlScN, 37% against 58% in ZnMgO, and 19% against 30% in AlCrN.", "Other dopants weren't checked, nor the effects of vacancies or strain.", "VASP's r²SCAN+rVV10 differs by 1% on 7 energies (of 339 meV per formula unit on average).", "In undoped crystals, on 33 energies (of 350 meV per formula unit on average), the differences from the RPA are 3% for r²SCAN+rVV10, 5% for r²SCAN, 9% for PBEsol, 6% for LDA and 4% for HSE06.", "A doped cell's stress-free phases are searched twice, the second time harder. So a lower form may remain.", "Another quasi-random arrangement of the dopants changed 36 energies between phases by 5% on average, and 27 meV per formula unit at most."], "doubts": ["Some of these results are doubtful; see the notes after them."], "energy_over_the_wurtzite_phase_meV_per_formula_unit": {"layered hexagonal (held flat)": {"r²SCAN+rVV10": 98.7, "PBEsol": 67.4, "LDA": 59.9, "HSE06": 103.1, "methods_agree_on_the_sign": "yes among these, but the wurtzite phase isn't kept in r²SCAN"}, "rock salt": {"r²SCAN+rVV10": 123.8, "PBEsol": 55.2, "LDA": 35.8, "HSE06": 129.6, "methods_agree_on_the_sign": "yes among these, but the wurtzite phase isn't kept in r²SCAN"}, "zinc blende": {"r²SCAN+rVV10": 80.6, "PBEsol": 77.4, "LDA": 80.6, "HSE06": 87.1, "methods_agree_on_the_sign": "yes among these, but the wurtzite phase isn't kept in r²SCAN"}}, "lowest_of_these": {"r²SCAN+rVV10": "wurtzite", "PBEsol": "wurtzite", "LDA": "wurtzite", "HSE06": "wurtzite"}, "changes": {"from": "AlN with Sc on 25% of the cation sites, stress-free", "the layered hexagonal (held flat) phase's energy over the wurtzite phase's, in meV per formula unit": {"r²SCAN+rVV10": -12.9, "PBEsol": -7.4, "LDA": -6.5, "HSE06": -6.6, "methods_agree_on_the_sign": "yes among these, but the wurtzite phase isn't kept in r²SCAN"}, "the rock salt phase's energy over the wurtzite phase's, in meV per formula unit": {"r²SCAN+rVV10": -33.9, "PBEsol": -19.3, "LDA": -17.6, "HSE06": -30.7, "methods_agree_on_the_sign": "yes among these, but the wurtzite phase isn't kept in r²SCAN"}, "the zinc blende phase's energy over the wurtzite phase's, in meV per formula unit": {"r²SCAN+rVV10": -19.2, "PBEsol": -16.0, "LDA": -15.9, "HSE06": -16.6, "methods_agree_on_the_sign": "yes among these, but the wurtzite phase isn't kept in r²SCAN"}, "the wurtzite phase's gap, in eV": {"r²SCAN+rVV10": -1.44, "PBEsol": -1.25, "LDA": -1.24, "HSE06": -1.48, "methods_agree_on_the_sign": "yes among these, but the wurtzite phase isn't kept in r²SCAN"}, "the wurtzite phase's last filled and first empty levels, in eV": {"HSE06": [0.31, -1.17]}}, "phases": {"wurtzite": {"search": "PET-MAD relaxed 247 starts, of which 147 kept this phase, and r²SCAN+rVV10 refined 5.", "r²SCAN+rVV10": {"a_A": 3.203, "c_A": 4.961, "c_over_a": 1.549, "mean_u": 0.3924, "least_and_most_buckling_of_a_column_A": [-0.01, 0.93], "volume_per_cation_site_A3": 22.05, "by_element": {"Al": {"coordination": 3.9, "bond_A": 1.893, "bader_charge_e": 2.49}, "Be": {"coordination": 3.2, "bond_A": 1.736, "bader_charge_e": 1.72}, "Sc": {"coordination": 3.9, "bond_A": 2.076, "bader_charge_e": 1.89}, "N": {"coordination": 3.7, "bond_A": 1.896, "bader_charge_e": -2.34}}}, "PBEsol": {"a_A": 3.21, "c_A": 4.943}, "LDA": {"a_A": 3.186, "c_A": 4.888}, "gap_eV": {"r²SCAN+rVV10": 2.49, "PBEsol": 2.18, "LDA": 2.16, "HSE06": 3.33}, "lowest_sites_found": [{"what": "anion vacancy", "bonded_sites": ["Al", "Al", "Be", "Sc"], "nearest_dopant_A": 1.9, "nearest_vacancy_A": 3.2}, {"what": "anion vacancy", "bonded_sites": ["Al", "Al", "Be", "Be"], "nearest_dopant_A": 1.9, "nearest_vacancy_A": 3.2}]}, "layered hexagonal (held flat)": {"r²SCAN+rVV10": {"a_A": 3.371, "c_A": 4.218, "c_over_a": 1.251, "mean_u": 0.5, "least_and_most_buckling_of_a_column_A": [0.0, 0.0], "volume_per_cation_site_A3": 20.75, "by_element": {"Al": {"coordination": 4.4, "bond_A": 1.947, "bader_charge_e": 2.51}, "Be": {"coordination": 3.4, "bond_A": 1.817, "bader_charge_e": 1.73}, "Sc": {"coordination": 4.8, "bond_A": 2.102, "bader_charge_e": 1.87}, "N": {"coordination": 4.4, "bond_A": 1.96, "bader_charge_e": -2.35}}}, "r²SCAN": {"a_A": 3.376, "c_A": 4.224}, "PBEsol": {"a_A": 3.377, "c_A": 4.207}, "LDA": {"a_A": 3.35, "c_A": 4.168}, "gap_eV": {"r²SCAN+rVV10": 1.86, "r²SCAN": 1.88, "PBEsol": 1.47, "LDA": 1.51, "HSE06": 2.55}, "last_filled_and_first_empty_levels'_shifts_from_the_wurtzite_phase_eV": {"HSE06": [0.92, 0.15]}}, "rock salt": {"search": "PET-MAD relaxed 171 starts, of which 171 kept this phase, and r²SCAN+rVV10 refined 17.", "r²SCAN+rVV10": {"a_A": 4.182, "volume_per_cation_site_A3": 18.29, "by_element": {"Al": {"coordination": 5.5, "bond_A": 2.034, "bader_charge_e": 2.52}, "Sc": {"coordination": 5.7, "bond_A": 2.157, "bader_charge_e": 1.89}, "Be": {"coordination": 3.0, "bond_A": 1.716, "bader_charge_e": 1.72}, "N": {"coordination": 5.0, "bond_A": 2.005, "bader_charge_e": -2.36}}}, "r²SCAN": {"a_A": 4.19}, "PBEsol": {"a_A": 4.179}, "LDA": {"a_A": 4.143}, "gap_eV": {"r²SCAN+rVV10": 2.13, "r²SCAN": 2.23, "PBEsol": 1.71, "LDA": 1.72, "HSE06": 2.83}, "last_filled_and_first_empty_levels'_shifts_from_the_wurtzite_phase_eV": {"HSE06": [0.68, 0.18]}, "lowest_sites_found": [{"what": "anion vacancy", "bonded_sites": ["Al", "Al", "Be", "Be", "Be", "Sc"], "nearest_dopant_A": 2.1, "nearest_vacancy_A": 5.1}, {"what": "anion vacancy", "bonded_sites": ["Al", "Al", "Al", "Be", "Be", "Sc"], "nearest_dopant_A": 2.1, "nearest_vacancy_A": 5.1}]}, "zinc blende": {"search": "PET-MAD relaxed 171 starts, of which 171 kept this phase, and r²SCAN+rVV10 refined 6.", "r²SCAN+rVV10": {"a_A": 4.462, "volume_per_cation_site_A3": 22.2, "by_element": {"Al": {"coordination": 3.9, "bond_A": 1.897, "bader_charge_e": 2.48}, "Sc": {"coordination": 3.9, "bond_A": 2.066, "bader_charge_e": 1.86}, "Be": {"coordination": 3.1, "bond_A": 1.72, "bader_charge_e": 1.71}, "N": {"coordination": 3.6, "bond_A": 1.891, "bader_charge_e": -2.33}}}, "r²SCAN": {"a_A": 4.469}, "PBEsol": {"a_A": 4.465}, "LDA": {"a_A": 4.427}, "gap_eV": {"r²SCAN+rVV10": 2.12, "r²SCAN": 2.18, "PBEsol": 1.83, "LDA": 1.81, "HSE06": 2.89}, "last_filled_and_first_empty_levels'_shifts_from_the_wurtzite_phase_eV": {"HSE06": [-0.12, -0.56]}, "lowest_sites_found": [{"what": "anion vacancy", "bonded_sites": ["Al", "Be", "Be", "Sc"], "nearest_dopant_A": 1.9, "nearest_vacancy_A": 3.2}, {"what": "anion vacancy", "bonded_sites": ["Al", "Be", "Be", "Be"], "nearest_dopant_A": 1.9, "nearest_vacancy_A": 3.2}]}}, "r²SCAN+rVV10_structure_of_the_wurtzite_phase": {"cell_A": [[9.61, 0.0, 0.0], [0.0, 11.097, 0.0], [0.0, 0.0, 9.923]], "fractional_positions": {"Al": "0.9965 0.0066 0.9982; 0.1595 0.2503 0.9935; 0.9998 0.1638 0.2485; 0.1657 0.4199 0.1749; 0.9913 0.9945 0.5002; 0.9900 0.1666 0.7465; 0.9972 0.5075 0.9869; 0.1557 0.9185 0.2522; 0.9527 0.3774 0.6202; 0.1922 0.7666 0.5161; 0.9895 0.6671 0.7458; 0.1614 0.9247 0.7475; 0.3248 0.1832 0.2617; 0.5131 0.4131 0.2587; 0.5101 0.2527 0.4990; 0.3485 0.4984 0.0013; 0.5064 0.7485 0.9992; 0.5049 0.9201 0.2557; 0.5141 0.7448 0.5055; 0.4999 0.9161 0.7441; 0.8350 0.2585 0.9989; 0.6672 0.1599 0.2495; 0.6695 0.9938 0.5031; 0.8276 0.2314 0.4834; 0.6781 0.1667 0.7431; 0.8369 0.7521 0.0002; 0.8392 0.9141 0.2538; 0.6978 0.5052 0.5125; 0.6785 0.6734 0.7588; 0.8400 0.9155 0.7452", "Be": "0.1451 0.2184 0.5092; 0.1589 0.4253 0.7587; 0.0050 0.6768 0.2015; 0.8263 0.4662 0.8032; 0.6697 0.5037 0.0140; 0.7947 0.7708 0.5198", "Sc": "0.1621 0.7555 0.9908; 0.3317 0.0087 0.0027; 0.5055 0.2587 0.9978; 0.3334 0.0072 0.4773; 0.3191 0.1847 0.7226; 0.5194 0.4213 0.7437; 0.3283 0.6679 0.2460; 0.3254 0.4748 0.4895; 0.3345 0.6579 0.7430; 0.6725 0.9972 0.9876; 0.8478 0.4217 0.2450; 0.6776 0.6722 0.2438", "N": "0.9989 0.0031 0.1902; 0.1590 0.2510 0.1888; 0.0020 0.1568 0.4378; 0.0001 0.0047 0.6892; 0.1220 0.2789 0.6648; 0.9967 0.1723 0.9370; 0.1713 0.4198 0.9683; 0.0191 0.5244 0.1853; 0.1524 0.7589 0.1982; 0.1500 0.9098 0.4421; 0.9976 0.4978 0.7347; 0.1521 0.7564 0.6961; 0.9879 0.6672 0.9343; 0.1565 0.9324 0.9350; 0.3299 0.0101 0.2277; 0.5003 0.2470 0.2115; 0.3167 0.2031 0.4576; 0.5256 0.4192 0.4573; 0.3304 0.9945 0.6885; 0.5163 0.2421 0.6874; 0.3213 0.1818 0.9316; 0.5147 0.4338 0.9501; 0.3392 0.4814 0.2108; 0.4975 0.7655 0.1888; 0.3347 0.6669 0.4652; 0.5120 0.9071 0.4461; 0.3150 0.4780 0.6935; 0.5147 0.7512 0.6944; 0.3438 0.6596 0.9565; 0.4939 0.9075 0.9331; 0.6696 0.9967 0.1989; 0.8331 0.2376 0.1922; 0.6611 0.1557 0.4403; 0.8504 0.4016 0.4593; 0.6707 0.9984 0.6969; 0.8366 0.2433 0.6753; 0.6826 0.1748 0.9317; 0.8287 0.4250 0.9628; 0.6620 0.4961 0.1925; 0.8581 0.7572 0.1882; 0.6811 0.6686 0.4551; 0.8304 0.9101 0.4471; 0.6999 0.5134 0.7021; 0.8358 0.7555 0.6836; 0.6728 0.6703 0.9530; 0.8504 0.9116 0.9342"}}, "notes_on_the_results": {"doubts": ["In r²SCAN, the wurtzite phase had 1 of its 24 columns turn over. It ended with a mean buckling of 0.54 Å, 0 columns flat, and its atoms 0.23 Å rms sideways from their sites."]}, "run_times": ["one phase's search with PET-MAD, and its r²SCAN+rVV10 relaxations in our DFT code, 6 runs (94 atoms): 480 to 2,161 s each on 8 vCPUs (AMD EPYC, Intel Xeon).", "one route's r²SCAN+rVV10 relaxations and elastic bands in our DFT code, with starts and steps from PET-MAD (94 atoms): 395 s on 8 vCPUs (AMD EPYC).", "r²SCAN+rVV10 single points in our DFT code, with a search for lower electronic states and Bader charges (94 atoms): 322 s on 8 vCPUs (AMD EPYC).", "the phases, bands and saddle relaxed again in r²SCAN, in our DFT code, with steps from PET-MAD (94 atoms): 207 s on 8 vCPUs (Intel Xeon).", "r²SCAN single points in our DFT code, with a search for lower electronic states (94 atoms): 199 s on 8 vCPUs (Intel Xeon).", "the phases, bands and saddle relaxed again in PBEsol, in our DFT code, with steps from PET-MAD (94 atoms): 357 s on 8 vCPUs (Intel Xeon).", "PBEsol single points in our DFT code, with a search for lower electronic states (94 atoms): 114 s on 8 vCPUs (Intel Xeon).", "the phases, bands and saddle relaxed again in LDA, in our DFT code, with steps from PET-MAD (94 atoms): 311 s on 8 vCPUs (Intel Xeon).", "LDA single points in our DFT code, with a search for lower electronic states (94 atoms): 69 s on 8 vCPUs (Intel Xeon).", "HSE06 single points in our DFT code, with a search for lower electronic states (94 atoms): 1,164 s on 16 vCPUs (Intel Xeon)."]}